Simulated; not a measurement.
{"material": "amorphous B₅₉Li₂₅Y₁₆ oxide", "family": "silicate glasses and oxynitrides", "design": {"base": "B", "second": "Y", "second_percent": 16, "third": "Li", "third_percent": 25, "fourth": null, "fourth_percent": 0, "nitrogen": 0}, "nominal_atomic_percent": {"B": 26.22, "Li": 11.11, "O": 55.56, "Y": 7.11}, "method": "One cell of this glass, which learned potentials quenched from the melt and DFT then relaxed. One cell's values scatter about the glass's. Springs kept the hot anions from pairing. So fast a quench leaves more disorder than a real glass has, and the composition may really crystallise or unmix. VASP then calculated the cells in r²SCAN+rVV10 at one k-point, without spin. A cell counts as relaxed if no force is over 0.15 eV/Å. A learned potential proposes how the ions follow a strain or a field, and directions in which it slides are pinned. That can leave one cell's modulus a fifth too high. The moduli are Voigt's averages, an upper bound. Neighbours are counted within 1.32 times the cation's usual distance to its three nearest anions, and their means are over the cations. The mean bond length averages each kind of bond's median. The formation energy is from the elements' crystals and molecules, whose runs had their own cutoff and k-meshes, with no correction. The electrons' responses are plain r²SCAN's. The spectrum is of independent electrons on a finer mesh, with the empty bands raised by HSE06's shift. Tauc's line is fitted where α is 30,000 to 200,000 per cm, and no gap is given where it ends well below the cells' lowest transitions. The index is at 633 nm, from ε∞ in a finite field, with that spectrum's dispersion.", "check_against_measurements": {"summary": "Against measurements on dense films and bulk glasses of oxides and oxynitrides, this method's mean error, and its root-mean-square error in a change, were: density 1% low and 5% (45 cases); Young's modulus 18% low and 21% (29 cases); index 1% high and 3% (34 cases); dielectric constant κ 3% low and 37% (76 cases); Tauc gap 13% low and 23% (31 cases, and 1 with no value). Over amorphous materials of all sorts, they were 1% high and 2% for 50 bond lengths, and 1% high and 13% for 53 coordination numbers. No formation energy or thermal conductivity was compared.", "properties": {"density": {"bar": "met", "least_change_taken_as_resolved": "12%"}, "Young's modulus": {"bar": "missed, with an error in a change of 21% (23% among films), against a bar of 11% and 64% for predicting no change", "least_change_taken_as_resolved": "26%"}, "refractive index": {"bar": "missed, with an error in a change of 4.1% among films, against a bar of 3.5% and 19% for predicting no change", "least_change_taken_as_resolved": "7%"}, "dielectric constant κ": {"bar": "missed, with an error in a change of 37% (45% among films), against a bar of 15% and 90% for predicting no change", "least_change_taken_as_resolved": "57%"}, "Tauc gap": {"bar": "missed, with an error in a change of 23%, against a bar of 9% and 39% for predicting no change", "least_change_taken_as_resolved": "26%"}, "mean bond length": {"bar": "missed, with an error in a change of 2.7% among films, against a bar of 2% and 22% for predicting no change", "least_change_taken_as_resolved": "4%"}, "mean coordination number": {"bar": "missed, with an error in a change of 13% (15% among films), against a bar of 10% and 69% for predicting no change", "least_change_taken_as_resolved": "17%"}}}, "atoms_in_the_cell": {"B": 26, "Li": 11, "O": 55, "Y": 7}, "density_g_per_cm3": 3.049, "youngs_modulus_gpa": 85.012, "mean_coordination": 4.091, "mean_bond_length_angstrom": 1.826, "formation_energy_ev_per_atom": -2.804, "static_dielectric_constant": 9.017, "refractive_index": 1.676, "tauc_gap_ev": 6.72, "bulk_modulus_gpa": 66.737, "shear_modulus_gpa": 33.01, "electronic_dielectric_constant": 2.765, "hse06_gap_between_levels_at_gamma_ev": 6.487, "failures": [], "structure_from_the_learned_potential": {"cubic_cell_side_angstrom": 10.089, "positions_angstrom": {"B": [[2.166, 9.015, 2.742], [6.002, 3.774, 8.888], [8.6, 10.085, 1.578], [3.11, 2.047, 10.082], [9.8, 0.52, 6.172], [4.977, 8.914, 7.203], [9.874, 1.744, 2.769], [9.288, 6.851, 7.09], [2.657, 4.233, 8.742], [3.579, 6.122, 2.604], [5.649, 6.551, 1.138], [1.673, 2.774, 3.96], [2.605, 6.443, 4.782], [1.562, 9.26, 5.307], [5.717, 1.713, 0.357], [0.929, 8.311, 0.726], [6.107, 1.216, 2.789], [9.007, 3.545, 9.158], [1.158, 6.036, 2.924], [7.737, 3.881, 4.886], [9.292, 7.292, 9.353], [5.65, 3.774, 6.295], [7.271, 8.247, 7.066], [4.601, 2.079, 4.506], [7.462, 5.523, 9.855], [6.824, 8.856, 2.842]], "Li": [[7.18, 9.145, 9.823], [8.663, 9.771, 4.402], [5.851, 4.284, 2.729], [5.6, 6.216, 7.553], [9.178, 4.25, 3.273], [4.221, 9.484, 3.949], [6.131, 6.325, 4.877], [3.429, 4.529, 6.091], [7.911, 6.311, 2.735], [3.005, 1.494, 2.404], [7.826, 2.987, 1.141]], "O": [[9.549, 2.821, 2.031], [6.769, 7.722, 3.493], [6.425, 5.086, 8.893], [2.202, 8.933, 4.131], [2.783, 6.403, 6.088], [7.295, 4.715, 3.876], [4.996, 0.12, 6.805], [1.343, 6.352, 4.233], [8.506, 0.763, 5.967], [9.891, 7.676, 8.145], [5.578, 2.259, 3.523], [3.297, 9.407, 2.15], [8.082, 6.713, 9.269], [5.975, 0.647, 9.532], [1.803, 3.035, 5.277], [0.224, 9.588, 5.326], [6.106, 10.014, 3.308], [8.152, 7.329, 6.486], [2.491, 3.629, 7.539], [1.916, 1.792, 0.81], [7.549, 9.222, 7.922], [5.398, 7.737, 0.597], [5.321, 5.085, 6.169], [3.665, 1.137, 4.383], [0.263, 3.231, 9.258], [0.045, 5.552, 2.402], [0.859, 1.655, 3.608], [3.725, 6.432, 3.926], [2.316, 6.04, 2.056], [4.571, 2.867, 5.622], [9.083, 0.249, 0.359], [9.945, 5.743, 6.845], [5.517, 3.173, 7.749], [6.106, 3.064, 10.054], [9.061, 3.577, 4.959], [4.705, 5.813, 1.901], [2.296, 3.452, 2.98], [6.626, 1.524, 1.585], [1.039, 8.583, 2.075], [5.943, 7.999, 6.671], [8.344, 2.887, 8.191], [2.989, 1.161, 8.903], [1.757, 8.809, 9.844], [4.146, 8.364, 8.149], [6.916, 3.269, 5.833], [7.681, 9.057, 1.747], [9.053, 0.594, 2.752], [2.278, 5.512, 9.022], [2.261, 9.282, 6.451], [4.299, 1.635, 0.815], [0.539, 1.204, 7.054], [6.851, 5.823, 1.074], [8.501, 4.474, 10.053], [9.939, 7.509, 0.435], [3.145, 3.506, 9.841]], "Y": [[1.253, 4.021, 1.094], [0.704, 0.917, 9.318], [2.126, 7.382, 7.865], [4.1, 9.482, 0.047], [6.928, 1.279, 7.45], [0.222, 3.599, 6.717], [3.03, 1.466, 6.671]]}}, "structure_relaxed_by_dft": {"cubic_cell_side_angstrom": 10.042, "positions_angstrom": {"B": [[2.184, 8.944, 2.762], [5.956, 3.764, 8.87], [8.562, 10.02, 1.563], [3.097, 2.008, 0.013], [9.743, 0.541, 6.093], [4.938, 8.831, 7.122], [9.839, 1.733, 2.762], [9.286, 6.91, 7.061], [2.671, 4.2, 8.739], [3.558, 6.085, 2.578], [5.64, 6.516, 1.135], [1.696, 2.811, 3.931], [2.6, 6.417, 4.77], [1.561, 9.194, 5.311], [5.694, 1.694, 0.357], [0.93, 8.262, 0.756], [6.093, 1.201, 2.778], [8.966, 3.513, 9.111], [1.13, 6.036, 2.912], [7.698, 3.881, 4.883], [9.235, 7.304, 9.321], [5.612, 3.765, 6.294], [7.224, 8.195, 6.959], [4.575, 2.078, 4.472], [7.437, 5.508, 9.809], [6.784, 8.79, 2.836]], "Li": [[7.153, 9.119, 9.751], [8.622, 9.642, 4.363], [5.807, 4.25, 2.688], [5.485, 6.232, 7.564], [9.119, 4.221, 3.253], [4.229, 9.439, 3.953], [5.997, 6.346, 4.864], [3.391, 4.487, 6.034], [7.901, 6.267, 2.74], [2.981, 1.46, 2.397], [7.778, 2.987, 1.137]], "O": [[9.504, 2.806, 2.014], [6.724, 7.657, 3.488], [6.383, 5.075, 8.861], [2.242, 8.868, 4.155], [2.791, 6.37, 6.076], [7.245, 4.674, 3.849], [4.938, 0.091, 6.736], [1.332, 6.331, 4.227], [8.444, 0.763, 5.883], [9.814, 7.774, 8.128], [5.556, 2.255, 3.491], [3.314, 9.315, 2.152], [8.043, 6.696, 9.201], [5.949, 0.655, 9.46], [1.84, 3.118, 5.242], [0.225, 9.535, 5.281], [6.081, 9.959, 3.314], [8.152, 7.304, 6.405], [2.504, 3.615, 7.527], [1.882, 1.754, 0.804], [7.455, 9.169, 7.834], [5.39, 7.705, 0.598], [5.273, 5.074, 6.168], [3.622, 1.151, 4.338], [0.281, 3.22, 9.173], [0.016, 5.54, 2.397], [0.862, 1.689, 3.62], [3.718, 6.382, 3.907], [2.288, 6.042, 2.034], [4.557, 2.847, 5.604], [9.039, 0.214, 0.331], [10.036, 5.837, 6.878], [5.465, 3.159, 7.735], [6.059, 3.064, 0.0], [9.036, 3.614, 4.975], [4.678, 5.77, 1.869], [2.321, 3.46, 2.929], [6.624, 1.483, 1.571], [1.039, 8.527, 2.11], [5.905, 7.933, 6.539], [8.284, 2.83, 8.179], [2.98, 1.139, 8.856], [1.764, 8.753, 9.826], [4.155, 8.25, 8.093], [6.888, 3.267, 5.839], [7.641, 8.997, 1.74], [9.039, 0.569, 2.734], [2.256, 5.467, 9.054], [2.22, 9.223, 6.482], [4.28, 1.584, 0.835], [0.529, 1.245, 6.965], [6.846, 5.798, 1.081], [8.485, 4.465, 9.996], [9.892, 7.462, 0.454], [3.151, 3.465, 9.829]], "Y": [[1.235, 4.025, 1.064], [0.694, 0.894, 9.233], [2.082, 7.303, 7.855], [4.078, 9.408, 0.028], [6.868, 1.272, 7.374], [0.273, 3.648, 6.694], [3.013, 1.465, 6.647]]}}, "run_times": ["melt and quench on the learned potential PET-MAD-S 1.6 (with VASP's single points, to correct its pressure), 6 runs (99 atoms): 3,677 to 9,849 s each on 4 vCPUs (AMD EPYC, Intel Xeon).", "r²SCAN+rVV10 relaxation in VASP, 6 runs (99 atoms): 285 to 474 s each on 16 vCPUs (AMD EPYC, Intel Xeon).", "r²SCAN response to a field in VASP, 4 runs (99 atoms): 667 to 1,042 s each on 16 vCPUs (AMD EPYC, Intel Xeon).", "r²SCAN+rVV10 force constants in VASP, 4 runs (99 atoms): 358 to 979 s each on 16 vCPUs (AMD EPYC, Intel Xeon).", "r²SCAN+rVV10 elastic constants in VASP, 6 runs (99 atoms): 725 to 1,214 s each on 16 vCPUs (AMD EPYC, Intel Xeon).", "HSE06 levels in VASP, 4 runs (99 atoms): 133 to 229 s each on 16 vCPUs (AMD EPYC, Intel Xeon).", "r²SCAN optical spectrum in VASP, 4 runs (99 atoms): 317 to 560 s each on 16 vCPUs (AMD EPYC, Intel Xeon)."]}